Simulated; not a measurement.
{"formula": "ZrMo2", "space_group": "Fd-3m", "property": "surface energy and work function", "of": {"face": "(1 1 0)", "terminations": ["Mo, with ZrMo at 1.34 Å beneath it as cut", "ZrMo, with Mo at 1.34 Å beneath it as cut"]}, "method": {"name": "r²SCAN on a slab", "program": "dft", "known_error": "In our r²SCAN tests, work functions were 0.2 eV too low on average and up to 0.7 (37 faces of 16 crystals), and five elements' mean surface energies within 21% of measurement; compounds' are untested."}, "notes": ["The surface stress is rough: in our test on one face of a metal, it went from 0.8 to 1.9 N/m with the mesh and the thickness.", "The cut breaks 34.3 Zr–Mo (3.15 Å), 14.7 Mo–Mo (2.69 Å) and 4.9 Zr–Zr (3.29 Å) bonds per nm², for the two new faces together.", "The slab's two sides differ, so its energy and stress are their means, and any pair of numbers is in the order of the terminations.", "The slab is bare and stoichiometric. A learned potential (PET-OMat) chose its cut and starting positions, from which r²SCAN relaxed it, with its middle held. A reconstruction may have been missed, and no other thickness was tried."], "caution": "The crystal's structure or ground state is in some doubt; see the notes after the results.", "structure": {"origin_choice": 2, "cell": {"a": 7.597}, "sites": [["Zr", "8a", 0.125, 0.125, 0.125], ["Mo", "16d", 0.5, 0.5, 0.5]], "relaxed_in": "r²SCAN", "starting_structure": "a measured one from the Crystallography Open Database", "slab": {"atoms": 30, "thickness_A": 13.4, "surface_cell": {"a": 5.37, "b": 7.6, "gamma": 90.0}}}, "values": {"mean_surface_energy_J_per_m2": 2.8, "work_function_eV": [3.76, 3.84], "mean_tensile_surface_stress_averaged_over_directions_N_per_m": 2.1, "outer_atoms_move_out_from_slab_middle_A": [{"Mo": -0.25}, {"Zr": -0.12, "Mo": -0.15}]}, "ground_state": {"method": "r²SCAN", "program": "dft", "energy_above_hull_meV_per_atom": 0, "magnetic_order": "none"}, "notes_on_the_results": {"notes": ["Another cut of this face gives 2.78 J/m².", "The remaining notes are on the crystal's structure and ground state.", "Learned potentials relaxed some other structures of this formula and put them higher, and DFT didn't calculate them, so one may still be lower."]}, "run_times": {"this_property": ["The learned potential PET-OMat, first guess at the structure, which DFT may not use (6 atoms): 7 s on 4 vCPUs (Intel Xeon).", "The learned potential PET-OMat, screening and relaxations of candidate slabs, 4 runs (at most 112 atoms): from 32 s (1 face) to 2.3 min (7 faces) on 16 vCPUs (AMD EPYC), summing to 4.0 min.", "r²SCAN relaxation in a fixed cell, 2 runs (cell with vacuum, 5 steps): 76 s (24 atoms, 49 k-points) and 8.7 min (30 atoms, 35 k-points) on 4 vCPUs.", "r²SCAN relaxation in a fixed cell, 4 runs (cell with vacuum): from 74 s (48 atoms, 28 k-points, 6 steps) to 2.8 min (60 atoms, 20 k-points, 5 steps) on 16 vCPUs, summing to 7.2 min.", "r²SCAN single point, 8 runs: from 46 s (6 atoms, 1,815 k-points) to 4.8 min (12 atoms, 1,188 k-points) on 4 vCPUs, summing to 18 min.", "r²SCAN single point, 4 runs: from 62 s (12 atoms, 1,200 k-points) to 6.2 min (60 atoms, 48 k-points, cell with vacuum) on 16 vCPUs (Intel Xeon), summing to 11 min.", "Together these used 7.7 vCPU-hours.", "These runs were for 6 cuts of its faces together."]}}